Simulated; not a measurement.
{"property": "hyperfine couplings of a paramagnetic defect, as ESR and ENDOR would see them", "host": "monoclinic ZrO₂", "formula": "ZrO2", "defect": "La on a site of Zr next to Sc on a site of Zr", "symbol": "La_Zr–Sc_Zr", "charge": -1, "spin_S": "1/2", "method": "Every coupling is calculated by DFT, and not measured, in the plane-wave PAW program VASP 6.6.1 (a patched build), with the tensors as in Szász, Hornos, Marsman and Gali (Phys. Rev. B 88, 075202). Each is under its method's name: the screened hybrid HSE06; DD-PBE0, an unscreened hybrid with a share of 1/ε∞ = 0.206 of exact exchange (with ε∞ from r²SCAN in our DFT code); the meta-GGA r²SCAN; or the GGA PBEsol. With less exact exchange a trapped carrier tends to spread further. The cell has 144 sites, on r²SCAN's lattice from our DFT code, with the Γ point alone, a cutoff of 400 eV and the PAW files La_GW, O, Sc_sv and Zr_sv_GW. The starting structure and the spin came from an earlier search over sites, shapes and spins, in r²SCAN and HSE06 in our DFT code. HSE06 relaxed it at that spin, aiming at forces under 0.05 eV/Å. Each method was then made self-consistent at that one structure and spin, from HSE06's orbitals. The contact term includes VASP's perturbative term for the core's polarisation at O and Sc, which VASP finds with a GGA's potential in every method. It leaves out the frozen core's polarisation at La and Zr. No quadrupole coupling is given for La, as the field gradient there depends too much on the PAW file or on spin–orbit coupling. The calculation is scalar-relativistic, with no spin–orbit coupling, and so has no g shift and no orbital term. It has no vibrations either. Nuclear spins, moments and abundances are from EasySpin's table, after Stone (IAEA INDC(NDS)-0658 and 0650).", "lab_check": "For nuclei other than transition-metal guests' own, the method passed its check against 73 measured couplings of 45 centres: HSE06's median error in a coupling's size was 7%, with 65 within 30%. DD-PBE0's was 7%, r²SCAN's 10% and PBEsol's 19%. HSE06's median error in 16 measured quadrupole couplings' sizes was 8%, and 58 of 71 centres had the point group of their source's model. Signs weren't checked, and many of the measured values were read from abstracts or from others' tables. Another 8 measured centres have no finished calculation.", "known_error": "In tests in HSE06 on a few centres, the largest coupling of the atom with the most spin changed by up to 7% in a cell twice as large (5 centres, in SiC, AlN, Si₃N₄ and HfO₂), by up to 3% with a higher cutoff and finer grids (9 centres), and by under 1% when relaxed further (10). In the first two of those tests, weaker couplings changed by up to 11% and 6%. All of those were at the Γ point. For five more centres in smaller cells of InGaZnO₄, In₂O₃ and ZnO, three of them at a mean-value point, the higher cutoff and finer grids changed none by over 4%. In narrower gaps the spin reaches further, and the errors are larger: for Se⁺ in Si, in PBEsol, 512 sites on a mesh changed the nearest Si's coupling by about 20%, and a weaker one by over a factor of two. Each PAW file was tested on a few small radicals or free ions, against all-electron X2C in PySCF in the same functional, with the coupling's operator by our own code. Each isotope below has VASP's error in a for the worst test with s-like spin, and for the worst with pure p or d spin, whose a comes from polarisation alone, where there was such a test. Those errors are percentages of the all-electron HSE06 value, and a positive one lies on the side away from zero. With p or d spin, much of r²SCAN's and PBEsol's difference from HSE06 in a is this error in the core's treatment, so b and the atoms' spins compare the functionals more fairly. The field gradients weren't tested in that way. Quadrupole couplings of B, Zn, Ga, Ge and In may be somewhat off. Searching 61 defects again, with three times the random moves, found a lower state at 7 of their 183 stable charges (4%).", "definitions": "Couplings are for H = S·A·I, with the state's whole spin S, and include the sign of the isotope's magnetic moment. The isotropic part a is the contact term. The axial part b is half of the dipolar principal value of largest size, so an axial tensor has a + 2b along its axis and a − b across it. At g = 2, 28.0 MHz splits a line by 1 mT. Vzz is the electric field gradient's principal value of largest size, and η is |Vxx − Vyy|/|Vzz|. In the methods other than HSE06, b and Vzz are from the principal values whose axes lie nearest to HSE06's. An atom's spin is the net spin, in electrons, of all the space that is nearer to it than to any other atom, so a vacancy's is shared among its neighbours. The parts by angular momentum are those within its PAW sphere, which misses much of a diffuse orbital and can take in some of a neighbour's. Places are in Å from the defect's middle. They and the axes are in the Cartesian frame of the primitive cell below. A small v is a vacancy.", "notes": ["In the search this charge was never the lowest, at any Fermi level in the gap, so it would be seen only out of equilibrium, as after light or irradiation.", "A small a of Zr is rough, and wasn't used in finding the point group. The couplings were calculated with VASP's fine grid doubled. "], "structure_in_HSE06": {"in_words": "One La lies on a 7-fold site of Zr, with 7 O at 2.25 to 2.48 Å. One Sc lies on a 7-fold site of Zr, with 7 O at 2.03 to 2.66 Å. Those two atoms are 3.86 Å apart.", "atoms_as_element_x_y_z_spin": ["La 1.38 -1.32 -0.27 0.02", "Sc -1.38 1.32 0.27 -0.01", "O 0.43 2.23 0.42 0.00", "O -0.71 -0.32 -0.76 0.49", "O -2.50 2.75 1.36 0.00", "O -0.50 0.40 1.97 0.00", "O -2.08 2.61 -1.31 0.00", "O -2.95 0.04 1.12 0.00", "O 0.31 -3.16 0.46 0.00", "O 2.37 0.17 1.22 0.00", "O 0.71 -2.15 -2.38 0.01", "O 2.76 0.22 -1.59 0.00", "O 3.16 -2.62 -1.38 0.01", "O 2.72 -2.56 1.41 0.01", "O -2.61 -0.03 -1.67 0.47"]}, "spin_on_all_atoms_by_element": {"HSE06": {"La": 0.02, "O": 1.01, "Sc": -0.01, "Zr": -0.02}, "DD-PBE0": {"La": 0.02, "O": 1.01, "Sc": -0.01, "Zr": -0.02}, "r²SCAN": {"La": 0.02, "O": 1.01, "Sc": -0.01, "Zr": -0.02}, "PBEsol": {"La": 0.03, "O": 0.99, "Sc": -0.01, "Zr": -0.01}}, "isotopes": {"¹³⁹La": {"I": "7/2", "γ/2π_MHz/T": 6.061, "Q_barn": 0.2, "natural_abundance_percent": 99.91, "tests_on_radicals": {"with pure d spin": "none", "with s-like spin": {"all_electron_a_in_HSE06_MHz": 2920, "VASP's_error_percent": {"HSE06": -8, "r²SCAN": -11, "PBEsol": -17}}, "VASP's_error_in_b_in_HSE06_percent": -2}}, "⁴⁵Sc": {"I": "7/2", "γ/2π_MHz/T": 10.359, "Q_barn": -0.22, "natural_abundance_percent": 100.0, "tests_on_radicals": {"with pure d spin": {"all_electron_a_in_HSE06_MHz": -230, "VASP's_error_percent": {"HSE06": 3, "r²SCAN": -24, "PBEsol": 4}}, "with s-like spin": {"all_electron_a_in_HSE06_MHz": 1569, "VASP's_error_percent": {"HSE06": -4, "r²SCAN": 1, "PBEsol": -4}}, "VASP's_error_in_b_in_HSE06_percent": 13}}, "¹⁷O": {"I": "5/2", "γ/2π_MHz/T": -5.774, "Q_barn": -0.0256, "natural_abundance_percent": 0.038, "tests_on_radicals": {"with s-like spin": {"all_electron_a_in_HSE06_MHz": -275, "VASP's_error_percent": {"HSE06": 3, "r²SCAN": 15, "PBEsol": 6}}, "with pure p spin": {"all_electron_a_in_HSE06_MHz": -58.8, "VASP's_error_percent": {"HSE06": 5, "r²SCAN": 69, "PBEsol": 19}}, "VASP's_error_in_b_in_HSE06_percent": 2}}, "⁹¹Zr": {"I": "5/2", "γ/2π_MHz/T": -3.975, "Q_barn": -0.176, "natural_abundance_percent": 11.22, "tests_on_radicals": {"with pure d spin": {"all_electron_a_in_HSE06_MHz": 241, "VASP's_error_percent": {"HSE06": 16, "r²SCAN": 58}}, "with s-like spin": {"all_electron_a_in_HSE06_MHz": -255, "VASP's_error_percent": {"HSE06": -12, "r²SCAN": -9, "PBEsol": -10}}, "VASP's_error_in_b_in_HSE06_percent": 0}}}, "about_the_shells": "No symmetry was imposed on the runs. The approximate point group has those of the crystal's operations that keep the nearby atoms within 0.07 Å (0.2 Å in a flexible network, if its bonds match), and the main spins and their couplings within 15%, in HSE06 or on a mesh if one was run. Spins and tensors are averaged over it, since the supercell and its k-point often have less symmetry than the defect. Where they split like nuclei by more than that, the group found is too low. A shell is the nuclei of one element that lie about as far from the defect's middle and whose principal values match within about 5% of the largest, by symmetry or by chance. Its values are their mean, and its place, neighbours and axis are those of one of them. Only the defect's own atoms, those with the most spin and the most strongly coupled are given, and none that lies nearly as close to the defect's image in the next cell. The values are for one frozen structure, whose spin can be gathered on fewer atoms than ESR finds. A real centre that hops or tunnels between like distortions shows their average, and one on another of the host's sites may differ.", "approximate_point_group": "C1", "shells": [{"nucleus": "¹³⁹La", "count": 1, "role": "the defect's own", "place_Å": "1.38 -1.32 -0.27", "from_the_nearest_atom_with_the_most_spin_Å": 2.37, "neighbours": "7 O at 2.25 to 2.48 Å", "spin_on_each_atom": {"HSE06": 0.022, "DD-PBE0": 0.023, "r²SCAN": 0.024, "PBEsol": 0.026}, "spin_in_its_sphere_in_HSE06": {"s": 0.003, "p": 0.013, "d": 0.004, "f": 0.003}, "isotropic_a_MHz": {"HSE06": 131, "DD-PBE0": 129, "r²SCAN": 147, "PBEsol": 111}, "axial_b_MHz": {"HSE06": 34.6, "DD-PBE0": 35.1, "r²SCAN": 37.3, "PBEsol": 40.0}, "principal_values_in_HSE06_MHz": [200, 96.4, 95.7], "axis_of_b_in_HSE06": "0.85 -0.48 0.22"}, {"nucleus": "⁴⁵Sc", "count": 1, "role": "the defect's own", "place_Å": "-1.38 1.32 0.27", "from_the_nearest_atom_with_the_most_spin_Å": 2.04, "neighbours": "7 O at 2.03 to 2.66 Å", "spin_on_each_atom": {"HSE06": -0.012, "DD-PBE0": -0.011, "r²SCAN": -0.011, "PBEsol": -0.008}, "spin_in_its_sphere_in_HSE06": {"s": -0.001, "p": -0.002, "d": -0.011}, "isotropic_a_MHz": {"HSE06": -12.0, "DD-PBE0": -10.9, "r²SCAN": -11.8, "PBEsol": -7.05}, "core's_part_of_a_in_HSE06_MHz": 1.47, "axial_b_MHz": {"HSE06": 0.88, "DD-PBE0": 0.89, "r²SCAN": 0.82, "PBEsol": 0.96}, "principal_values_in_HSE06_MHz": [-13.0, -12.7, -10.2], "axis_of_b_in_HSE06": "-0.30 0.88 0.36", "quadrupole_coupling_eQVzz/h_MHz": {"HSE06": 12.8, "DD-PBE0": 12.8, "r²SCAN": 13.2, "PBEsol": 12.6}, "η_in_HSE06": 0.81}, {"nucleus": "¹⁷O", "count": 1, "place_Å": "-2.61 -0.03 -1.67", "from_the_nearest_atom_with_the_most_spin_Å": 2.12, "neighbours": "1 O at 2.12 Å, 3 Zr at 2.18 to 2.21 Å and 1 Sc at 2.66 Å", "spin_on_each_atom": {"HSE06": 0.471, "DD-PBE0": 0.467, "r²SCAN": 0.453, "PBEsol": 0.426}, "spin_in_its_sphere_in_HSE06": {"s": 0.012, "p": 0.405}, "isotropic_a_MHz": {"HSE06": -77.3, "DD-PBE0": -72.5, "r²SCAN": -97.3, "PBEsol": -55.0}, "core's_part_of_a_in_HSE06_MHz": 65.9, "axial_b_MHz": {"HSE06": -76.6, "DD-PBE0": -75.8, "r²SCAN": -73.6, "PBEsol": -66.8}, "principal_values_in_HSE06_MHz": [-230, -1.03, -0.37], "axis_of_b_in_HSE06": "0.85 0.07 0.52", "quadrupole_coupling_eQVzz/h_MHz": {"HSE06": -7.07, "DD-PBE0": -6.98, "r²SCAN": -6.62, "PBEsol": -5.95}, "η_in_HSE06": 0.13}, {"nucleus": "¹⁷O", "count": 1, "role": "the one with the most spin in HSE06", "place_Å": "-0.71 -0.32 -0.76", "neighbours": "1 Sc at 2.04 Å, 1 Zr at 2.09 Å, 1 O at 2.12 Å and 1 La at 2.37 Å", "spin_on_each_atom": {"HSE06": 0.486, "DD-PBE0": 0.48, "r²SCAN": 0.465, "PBEsol": 0.43}, "spin_in_its_sphere_in_HSE06": {"s": 0.011, "p": 0.42}, "isotropic_a_MHz": {"HSE06": -60.8, "DD-PBE0": -56.2, "r²SCAN": -81.7, "PBEsol": -40.5}, "core's_part_of_a_in_HSE06_MHz": 68.3, "axial_b_MHz": {"HSE06": -79.1, "DD-PBE0": -78.0, "r²SCAN": -75.8, "PBEsol": -67.6}, "principal_values_in_HSE06_MHz": [-219, 18.9, 17.8], "axis_of_b_in_HSE06": "0.92 -0.16 0.34", "quadrupole_coupling_eQVzz/h_MHz": {"HSE06": -8.2, "DD-PBE0": -8.04, "r²SCAN": -7.53, "PBEsol": -6.69}, "η_in_HSE06": 0.29}, {"nucleus": "⁹¹Zr", "count": 1, "place_Å": "-0.97 -1.06 -2.69", "from_the_nearest_atom_with_the_most_spin_Å": 2.09, "neighbours": "7 O at 2.02 to 2.37 Å", "spin_on_each_atom": {"HSE06": -0.018, "DD-PBE0": -0.017, "r²SCAN": -0.016, "PBEsol": -0.012}, "spin_in_its_sphere_in_HSE06": {"s": -0.003, "p": -0.001, "d": -0.014}, "isotropic_a_MHz": {"HSE06": 14.7, "DD-PBE0": 13.2, "r²SCAN": 12.1, "PBEsol": 9.46}, "axial_b_MHz": {"HSE06": -0.65, "DD-PBE0": -0.64, "r²SCAN": -0.66, "PBEsol": -0.74}, "principal_values_in_HSE06_MHz": [16.0, 14.7, 13.4], "quadrupole_coupling_eQVzz/h_MHz": {"HSE06": -44.0, "DD-PBE0": -44.0, "r²SCAN": -43.5, "PBEsol": -43.5}, "η_in_HSE06": 0.21}, {"nucleus": "¹⁷O", "count": 1, "place_Å": "-4.87 0.45 -3.25", "from_the_nearest_atom_with_the_most_spin_Å": 4.91, "neighbours": "3 Zr at 2.05 to 2.15 Å", "spin_on_each_atom": {"HSE06": 0.015, "DD-PBE0": 0.016, "r²SCAN": 0.019, "PBEsol": 0.025}, "spin_in_its_sphere_in_HSE06": {"p": 0.013}, "isotropic_a_MHz": {"HSE06": -2.93, "DD-PBE0": -2.8, "r²SCAN": -4.09, "PBEsol": -2.12}, "core's_part_of_a_in_HSE06_MHz": 2.11, "axial_b_MHz": {"HSE06": -2.69, "DD-PBE0": -2.82, "r²SCAN": -3.4, "PBEsol": -3.97}, "principal_values_in_HSE06_MHz": [-8.31, -0.29, -0.18], "axis_of_b_in_HSE06": "0.70 -0.48 0.54", "quadrupole_coupling_eQVzz/h_MHz": {"HSE06": -0.58, "DD-PBE0": -0.54, "r²SCAN": -0.43, "PBEsol": -0.41}, "η_in_HSE06": 0.84}, {"nucleus": "⁹¹Zr", "count": 1, "place_Å": "-3.18 1.63 -2.96", "from_the_nearest_atom_with_the_most_spin_Å": 3.84, "neighbours": "7 O at 2.03 to 2.35 Å", "spin_on_each_atom": {"HSE06": 0.002, "DD-PBE0": 0.003, "r²SCAN": 0.002, "PBEsol": 0.004}, "spin_in_its_sphere_in_HSE06": {"p": 0.001}, "isotropic_a_MHz": {"HSE06": -2.17, "DD-PBE0": -2.25, "r²SCAN": -0.97, "PBEsol": -0.39}, "axial_b_MHz": {"HSE06": -2.39, "DD-PBE0": -2.42, "r²SCAN": -2.43, "PBEsol": -2.54}, "principal_values_in_HSE06_MHz": [-6.95, 0.29, 0.16], "axis_of_b_in_HSE06": "0.01 0.77 -0.64", "quadrupole_coupling_eQVzz/h_MHz": {"HSE06": -24.5, "DD-PBE0": -24.5, "r²SCAN": -24.5, "PBEsol": -24.5}, "η_in_HSE06": 0.86}, {"nucleus": "⁹¹Zr", "count": 1, "place_Å": "-3.56 -1.48 -0.30", "from_the_nearest_atom_with_the_most_spin_Å": 3.11, "neighbours": "7 O at 2.06 to 2.23 Å", "spin_on_each_atom": {"HSE06": -0.006, "DD-PBE0": -0.005, "r²SCAN": -0.005, "PBEsol": -0.004}, "spin_in_its_sphere_in_HSE06": {"s": -0.001, "d": -0.004}, "isotropic_a_MHz": {"HSE06": 5.12, "DD-PBE0": 4.99, "r²SCAN": 5.01, "PBEsol": 4.74}, "axial_b_MHz": {"HSE06": 0.24, "DD-PBE0": 0.22, "r²SCAN": 0.26, "PBEsol": 0.18}, "principal_values_in_HSE06_MHz": [5.6, 4.94, 4.82], "axis_of_b_in_HSE06": "0.49 0.77 -0.41", "quadrupole_coupling_eQVzz/h_MHz": {"HSE06": -19.6, "DD-PBE0": -19.5, "r²SCAN": -19.4, "PBEsol": -19.0}, "η_in_HSE06": 0.62}], "agreement_between_methods": {"about": "Each is against HSE06. The overlap is 1 − Σ|s − s′|/Σ(|s| + |s′|) over all atoms, and is 1 where their spins are the same. The counts and the mean are over the shells above that have a principal value of 5 MHz or more in HSE06, and the mean is of the changes' sizes, in the principal value whose axis lies nearest to that of HSE06's largest. DD-PBE0 has nearly HSE06's share of exact exchange in this host, so their agreement is little test.", "DD-PBE0": {"overlap_of_the_atoms'_spins": 0.99, "shells_with_the_same_sign_of_a": "8 of 8", "same_strongest_shell": true, "mean_change_in_the_largest_principal_value_percent": 4}, "r²SCAN": {"overlap_of_the_atoms'_spins": 0.96, "shells_with_the_same_sign_of_a": "8 of 8", "same_strongest_shell": true, "mean_change_in_the_largest_principal_value_percent": 11}, "PBEsol": {"overlap_of_the_atoms'_spins": 0.91, "shells_with_the_same_sign_of_a": "8 of 8", "same_strongest_shell": false, "mean_change_in_the_largest_principal_value_percent": 21}}, "host_crystal": {"space_group": "P2_1/c", "primitive_cell_Å": ["5.1534 0.0000 -0.0098", "0.0000 5.2249 0.0000", "-0.8617 0.0000 5.2606"], "supercell_matrix": [[-1, -2, -1], [1, -2, 1], [-2, 1, 1]], "nearest_image_Å": 12.5}, "run_times": ["a rough start in PBEsol or PBEsol+U, an HSE06 relaxation, and the couplings in HSE06 and then in the three other methods, in VASP (144 atoms): 9,246 s on 16 vCPUs (AMD EPYC)."]}